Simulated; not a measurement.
{"formula": "Tl3SbS3", "space_group": "R3m", "property": "refractive index and optical absorption", "method": {"name": "r²SCAN+rVV10 by independent particles, moved to HSE06's gap, without excitons, local fields, phonons or spin–orbit coupling", "program": "dft", "known_error": "In our tests on 54 crystals with direct gaps over 1.2 eV, it missed the refractive index measured below the gap by 3% on average, while Abbe numbers were about a quarter too high, and absorption near the edge was often only half the measured."}, "notes": ["Local fields, which are strong in a molecule or a molecular ion, would lower the index most along its bonds, and can halve the birefringence. If p, d or f levels of Tl and Sb form a band edge, spin–orbit coupling mixes them, which can shrink the spread between polarisations.", "The onsets share the error of HSE06's gap. In our tests on 56 compounds of Tl, Pb or Bi, HSE06 without spin–orbit coupling missed the measured gap by 0.5 eV on average, and was usually too wide.", "Coordinates of k are in the reciprocal axes of the conventional cell.", "The remaining notes are on the crystal's structure and ground state.", "The gap in r²SCAN+rVV10 is typically 20 to 30% too narrow, by our tests.", "With spin–orbit coupling a gap in r²SCAN+rVV10 is usually too narrow, so it needn't be nearer the real one than the gap without."], "caution": "Some of these results are doubtful; see the notes after them.", "values": {"refractive_index_at_long_wavelengths": 3.02, "electronic_permittivity": 9.1, "refractive_index_at_589_nm": 3.69, "refractive_index_at_589_nm_by_polarisation": {"across c": 3.78, "along c": 3.51}, "birefringence_at_long_wavelengths": 0.192, "birefringence_at_589_nm": 0.272, "abbe_number": null, "onset_of_direct_absorption_at_1_per_μm_eV": 1.99, "onset_above_band_gap_eV": 0.06, "onset_of_direct_absorption_at_10_per_μm_eV": 2.42, "direct_absorption_at_589_nm_per_μm": 5.1, "efficiency_of_an_ideal_solar_cell_0.5_μm_thick_by_direct_absorption_percent": 22.7}, "structure": {"cell": {"a": 9.525, "c": 7.39}, "sites": [["Tl", "9b", 0.128, 0.872, 0], ["Sb", "3a", 0, 0, 0.5694], ["S", "9b", 0.13, 0.87, 0.411]], "relaxed_in": "r²SCAN+rVV10", "starting_structure": "a calculated one from the Materials Project"}, "ground_state": {"method": "r²SCAN+rVV10", "program": "dft", "energy_above_hull_meV_per_atom": 0, "magnetic_order": "none"}, "notes_on_the_results": {"notes": ["Every transition is moved up by 0.34 eV, which makes the least direct gap 1.93 eV, as in HSE06. That is also its band gap.", "The transition across r²SCAN+rVV10's least direct gap, at the zone-boundary point k = (0, 1, 0.5), is allowed: its Kane energy 2|p|²/m is 1.57 eV, as a mean over polarisations (2.4 across c and 0.00 along c). That is summed over the 2 transitions within about 0.03 eV of the lowest.", "Some polarisation reaches 1 per μm at 1.97 eV, and at 2.10 eV all of them do, a spread of 0.12 eV. By axis, it is first reached at 1.97 eV across c and 2.10 eV along c.", "Up to 9 eV, the mean ε₂, smoothed, has a peak of 15 at 3.5 eV.", "Light of 589 nm lies above the direct gap, so the index there is the real part of a complex one, which we haven't tested and which can change fast with the wavelength. The mean index rises by 0.2205 from 656 to 486 nm, for an Abbe number of 12.2, which doesn't count, since the crystal absorbs at or near those wavelengths.", "Sunlight (AM1.5G) offers 16.2 mA/cm² above the band gap of 1.93 eV, of which a film 500 nm thick on a mirror, with no reflection at its front, absorbs 15.1. With only the radiative loss of a perfect absorber with that gap, a film's efficiency would be 22.7%.", "Spin–orbit coupling, which is left out, narrows the least direct gap by 0.11 eV, and may move the onsets by as much. A solar cell's efficiency could be far from this one."]}, "run_times": {"this_property": ["HSE06 single point with band energies (7 atoms, 54 k-points, bands at 4 k-points): 22 s on 16 vCPUs (AMD EPYC).", "r²SCAN+rVV10 single point with independent-particle optics, 2 runs (7 atoms, 100 k-points): 18 s (1 k-point for the optics, 14 empty bands) and 1.9 min (36 empty bands) on 4 vCPUs (AMD EPYC).", "Together these used 15 vCPU-minutes."]}}